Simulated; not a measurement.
{"formula": "VMoCo6", "space_group": "P4/mmm", "property": "plasma frequency and Fermi velocity", "method": {"name": "r²SCAN", "program": "The DFT code and BoltzTraP2 26.3.1", "known_error": "In our tests on 28 metals, its plasma frequencies missed the measured ones by 13% in the median and were mostly too high, most of all in the magnets Fe and FeSn, at 1.7 and 2.6 times the measured."}, "notes": ["BoltzTraP2 interpolated the bands from 532 irreducible k-points. The sums over the Fermi surface are at 300 K, without spin–orbit coupling. The plasma frequency is Drude's, unscreened. All electrons are taken to have one mean free path λ, which isn't calculated. Correlations that make electrons heavier are left out.", "These are the figures of the magnetic order that is given, and can change much with that order.", "The remaining notes are on the crystal's structure and ground state.", "r²SCAN puts the magnetic metals Cr, Fe and Co too low in energy beside many of their compounds, so one that has been made can seem unstable, most of all where that element is among its competing phases.", "r²SCAN can give a metal moments that are too large, or that the real one lacks, and can choose the wrong order."], "structure": {"cell": {"a": 4.998, "c": 3.532}, "sites": [["V", "1a", 0, 0, 0], ["Mo", "1c", 0.5, 0.5, 0], ["Co", "2f", 0, 0.5, 0], ["Co", "4k", 0.2471, 0.2471, 0.5]], "relaxed_in": "r²SCAN", "starting_structure": "a calculated one from the Alexandria database"}, "values": {"plasma_frequency_eV": 3.61, "rms_fermi_velocity_1e5_m_per_s": 3.73, "resistivity_times_mean_free_path_1e-16_ohm_m2": 17.3, "lowest_plasma_frequency_eV": 3.58, "highest_plasma_frequency_eV": 3.66, "resistivity_times_mean_free_path_along_best_axis_1e-16_ohm_m2": 16.2, "resistivity_times_mean_free_path_along_worst_axis_1e-16_ohm_m2": 17.9, "spin_polarisation_of_current_percent": -37}, "ground_state": {"method": "r²SCAN", "program": "dft", "energy_above_hull_meV_per_atom": 125, "magnetic_order": "ferrimagnetic"}, "notes_on_the_results": {"notes": ["The plasma frequency is 3.58 eV in the ab plane and 3.66 along c, with a root mean square of 3.61.", "The resistivity times λ is 17.9 × 10⁻¹⁶ Ω m² in the ab plane and 16.2 along c, with a harmonic mean of 17.3.", "The mean plasma frequency is 2.03 eV for the majority spin and 2.99 eV for the minority spin, which add in squares. In these sums the two spins have 0.04 and 0.36 states per eV and atom, with root-mean-square velocities of 6.80 and 3.24 × 10⁵ m/s. With one relaxation time, the current's spin polarisation is 37%, in favour of the minority spin."]}, "run_times": {"this_property": ["r²SCAN single point with band energies, 5 runs (8 atoms, 980 k-points, spin-polarised): from 9 s (bands at 96 k-points) to 23 s (bands at 320 k-points) on 16 vCPUs (AMD EPYC), summing to 89 s.", "BoltzTraP2, band interpolation and Boltzmann transport, 3 runs (8 atoms, 22 bands): from 7 s (96 irreducible k-points) to 16 s (532 irreducible k-points) on 4 vCPUs (AMD EPYC), summing to 34 s.", "Together these used 26 vCPU-minutes."]}}